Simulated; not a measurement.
{"formula": "VMo5B4", "space_group": "P4/m", "property": "electric field gradients and quadrupole couplings", "method": {"name": "r²SCAN", "program": "dft", "known_error": "In our tests on 74 crystals, 83 quadrupole couplings of various elements lay typically 10% from the measured ones, and within 25% four times in five, though small ones can be far off."}, "notes": ["The gradients are for atoms at rest. Vzz is the tensor's principal value of largest size. A coupling is the size of eQVzz/h, for the isotope's tabulated quadrupole moment Q (Stone, IAEA, INDC(NDS)-0833, 2021). A site's number counts its element's sites in the structure's order."], "caution": "Some of these results are doubtful; see the notes after them.", "structure": {"cell": {"a": 5.945, "c": 3.133}, "sites": [["V", "1a", 0, 0, 0], ["Mo", "1c", 0.5, 0.5, 0], ["Mo", "4k", 0.1717, 0.3199, 0.5], ["B", "4j", 0.112, 0.6138, 0]], "relaxed_in": "r²SCAN", "starting_structure": "a calculated one, made by putting other elements into a structure from the Materials Project or the Crystallography Open Database and relaxing it with the learned potential PET-OMat"}, "values": {"sites": {"V": {"Vzz_1e21_V_per_m2": -1.04, "asymmetry": 0.0, "isotope": "51V", "quadrupole_coupling_size_MHz": 1.3, "highest_NQR_line_MHz": 0.28}, "Mo1": {"Vzz_1e21_V_per_m2": -0.25, "asymmetry": 0.0, "isotope": "95Mo", "quadrupole_coupling_size_MHz": 0.131, "highest_NQR_line_MHz": 0.039}, "Mo2": {"Vzz_1e21_V_per_m2": -1.92, "asymmetry": 0.22, "isotope": "95Mo", "quadrupole_coupling_size_MHz": 1.02, "highest_NQR_line_MHz": 0.304}, "B": {"Vzz_1e21_V_per_m2": -0.23, "asymmetry": 0.99, "isotope": "11B", "quadrupole_coupling_size_MHz": 0.223, "highest_NQR_line_MHz": 0.128}}}, "ground_state": {"method": "r²SCAN", "program": "dft", "energy_above_hull_meV_per_atom": 13, "magnetic_order": "none"}, "notes_on_the_results": {"notes": ["By Löwdin's projections, B's p orbital along the axis of Vzz holds 0.92 electrons, and the two across it 0.86 each on average. These counts move charge from anions to cations, so they compare only between sites with like neighbours, and to about 0.03 electron. In our tests an imbalance of under 0.2 electron followed the gradient poorly.", "At V, Mo1 and Mo2, a coarser mesh of k-points may change the gradient by up to a quarter, or by 0.04 × 10²¹ V/m² where it is small.", "Where the asymmetry is near 1, Vzz's sign and axis say little."]}, "run_times": {"this_property": ["r²SCAN single point with electric field gradients, 2 runs (10 atoms): 9 s (1,620 k-points) and 17 s (3,528 k-points) on 16 vCPUs (AMD EPYC).", "r²SCAN single point (10 atoms, 784 k-points): 23 s on 4 vCPUs (AMD EPYC).", "Together these used 8.5 vCPU-minutes."]}}